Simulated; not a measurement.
{"material": "amorphous Si₇₄H₁₉O₇ at 2.153 g/cm³", "family": "covalent amorphous films", "design": {"base": "Si", "second": "H", "second_percent": 19, "third": "O", "third_percent": 7, "fourth": null, "fourth_percent": 0, "packing": 95}, "nominal_atomic_percent": {"H": 19.0, "O": 7.0, "Si": 74.0}, "method": "One cell of this glass, which learned potentials quenched from the melt and DFT then relaxed. One cell's values scatter about the glass's. Springs hindered gas molecules from forming while it was hot, and O from bonding to C or H. The density is an input. So fast a quench leaves far more dangling bonds than a real film has, and the composition may really crystallise or unmix. VASP then calculated the cells in r²SCAN+rVV10 at one k-point, without spin. A cell counts as relaxed if no force is over 0.15 eV/Å. A learned potential proposes how the ions follow a strain or a field, and directions in which it slides are pinned. That can leave one cell's modulus a fifth too high. The moduli are Voigt's averages, an upper bound. Neighbours are counted within 0.4 Å of the sum of their covalent radii but not across four-membered rings, and their means are over the atoms other than hydrogen. The mean bond length averages each kind of bond's median, and leaves out bonds to hydrogen. The formation energy is from the elements' crystals and molecules, whose runs had their own cutoff and k-meshes, with no correction. The electrons' responses are plain r²SCAN's. The spectrum is of independent electrons on a finer mesh, with the empty bands raised by HSE06's shift. The index is at 633 nm, from ε∞ in a finite field, with that spectrum's dispersion. A defect's absorption can pull a cell's index below √ε∞.", "check_against_measurements": {"summary": "Against measurements on deposited films, at their measured densities, this method's mean error, and its root-mean-square error in a change, were: Young's modulus 15% high and 31% (9 cases, and 4 with no value); index 31% high and 76% (10 cases, and 7 with no value); dielectric constant κ 4% low and 23% (13 cases, and 1 with no value). Over amorphous materials of all sorts, they were 1% high and 2% for 50 bond lengths, and 1% high and 13% for 53 coordination numbers. The index did no better than predicting no change. No formation energy or thermal conductivity was compared.", "properties": {"Young's modulus": {"bar": "missed, with an error in a change of 31%, against a bar of 22% and 143% for predicting no change", "least_change_taken_as_resolved": "37%"}, "dielectric constant κ": {"bar": "missed, with an error in a change of 23%, against a bar of 15% and 40% for predicting no change", "least_change_taken_as_resolved": "27%"}, "mean bond length": {"bar": "missed, with an error in a change of 2.7% among films, against a bar of 2% and 22% for predicting no change", "least_change_taken_as_resolved": "4%"}, "mean coordination number": {"bar": "missed, with an error in a change of 13% (15% among films), against a bar of 10% and 69% for predicting no change", "least_change_taken_as_resolved": "17%"}}, "failed": {"refractive index": "an error in a change of 76%, against a bar of 3.5% and 18% for predicting no change"}}, "atoms_in_the_cell": {"H": 22, "O": 8, "Si": 86}, "density_g_per_cm3": 2.153, "youngs_modulus_gpa": 85.72, "mean_coordination": 3.83, "mean_bond_length_angstrom": 2.277, "formation_energy_ev_per_atom": -0.079, "pressure_gpa": 2.065, "bulk_modulus_gpa": 58.413, "shear_modulus_gpa": 34.14, "failures": [], "structure_from_the_learned_potential": {"cubic_cell_side_angstrom": 12.554, "positions_angstrom": {"H": [[2.21, 4.94, 9.227], [3.613, 9.485, 8.633], [2.61, 8.676, 0.236], [2.636, 7.048, 7.872], [4.926, 8.191, 7.19], [2.855, 4.324, 1.949], [2.585, 8.909, 10.434], [1.082, 7.093, 10.677], [7.457, 5.487, 0.647], [11.333, 6.188, 11.321], [4.249, 3.058, 10.887], [10.267, 6.827, 9.717], [2.198, 7.514, 2.152], [3.82, 10.138, 12.352], [0.643, 4.704, 11.457], [4.646, 6.244, 11.67], [7.958, 8.263, 2.036], [4.404, 5.561, 6.803], [4.255, 7.752, 9.519], [2.416, 6.05, 12.552], [4.4, 2.901, 8.807], [10.944, 3.907, 11.882]], "O": [[6.738, 2.91, 9.873], [5.58, 5.07, 9.115], [4.379, 6.011, 1.622], [8.69, 1.966, 11.415], [6.675, 8.156, 12.36], [9.184, 8.239, 11.442], [9.51, 1.645, 1.278], [7.426, 6.585, 10.406]], "Si": [[12.232, 0.698, 2.858], [6.421, 12.006, 5.041], [1.597, 1.639, 1.986], [2.544, 6.608, 4.495], [8.333, 5.729, 7.371], [0.19, 9.879, 4.497], [2.495, 8.906, 1.698], [5.574, 9.838, 4.664], [3.816, 5.576, 0.145], [12.426, 5.988, 7.442], [5.363, 8.11, 8.601], [2.342, 0.147, 11.466], [11.626, 2.026, 9.234], [5.848, 3.589, 4.504], [6.892, 9.642, 9.438], [10.326, 0.013, 6.049], [6.64, 2.878, 6.598], [4.705, 12.477, 8.568], [7.484, 11.168, 1.042], [6.693, 6.263, 8.953], [5.744, 3.506, 8.703], [9.825, 1.172, 12.306], [7.624, 8.086, 11.024], [11.786, 11.55, 1.351], [9.976, 3.634, 8.815], [3.437, 10.688, 7.786], [4.52, 6.75, 3.091], [9.686, 11.33, 0.214], [10.551, 8.963, 7.429], [0.275, 9.644, 2.197], [0.229, 11.854, 11.807], [1.63, 2.17, 12.317], [1.216, 0.711, 6.452], [2.505, 0.636, 9.22], [10.552, 1.553, 4.268], [8.292, 2.377, 9.864], [10.352, 6.002, 8.497], [9.832, 4.942, 2.807], [1.252, 8.418, 10.018], [3.962, 11.586, 0.085], [3.124, 5.079, 6.21], [11.695, 10.696, 8.54], [8.348, 9.817, 7.573], [8.25, 0.312, 8.829], [10.337, 3.77, 4.824], [7.829, 11.96, 3.173], [10.567, 0.145, 8.405], [1.109, 2.267, 8.177], [5.426, 0.887, 6.571], [1.3, 11.547, 8.007], [3.776, 3.254, 12.284], [12.012, 1.504, 11.454], [8.962, 10.144, 4.083], [7.643, 4.888, 2.0], [3.337, 1.247, 5.666], [11.888, 5.038, 12.058], [10.41, 9.213, 11.95], [8.889, 3.539, 6.699], [0.841, 12.105, 4.455], [3.561, 3.334, 4.76], [9.627, 8.423, 2.782], [11.772, 5.556, 5.258], [6.482, 11.897, 10.033], [8.768, 1.464, 2.745], [10.745, 10.298, 5.536], [7.515, 8.981, 5.546], [3.142, 12.027, 4.207], [7.918, 6.754, 5.372], [12.162, 9.931, 10.633], [1.81, 8.597, 5.551], [6.808, 2.758, 2.506], [1.621, 4.511, 7.926], [4.798, 9.005, 2.587], [8.136, 12.0, 6.676], [11.772, 5.799, 1.698], [2.089, 3.631, 3.014], [11.331, 8.108, 1.28], [3.54, 10.136, 5.57], [9.943, 6.729, 4.296], [6.049, 12.47, 12.286], [1.341, 7.795, 7.726], [5.202, 1.768, 1.044], [6.474, 5.742, 3.872], [3.574, 0.265, 2.063], [6.72, 8.978, 1.222], [0.736, 5.457, 3.496]]}}, "structure_relaxed_by_dft": {"cubic_cell_side_angstrom": 12.554, "positions_angstrom": {"H": [[2.298, 4.862, 9.277], [3.552, 9.421, 8.557], [2.67, 8.527, 0.227], [2.66, 7.059, 7.881], [4.984, 8.213, 7.12], [2.863, 4.267, 1.908], [2.584, 8.935, 10.429], [1.09, 7.083, 10.697], [7.425, 5.583, 0.679], [11.259, 6.145, 11.333], [4.195, 3.04, 10.872], [10.288, 6.85, 9.722], [2.163, 7.595, 2.28], [3.778, 10.136, 12.344], [0.648, 4.729, 11.43], [4.698, 6.264, 11.723], [7.712, 8.22, 2.032], [4.43, 5.518, 6.794], [4.306, 7.75, 9.459], [2.435, 6.049, 12.546], [4.349, 2.93, 8.799], [11.011, 3.85, 11.956]], "O": [[6.683, 2.89, 9.892], [5.608, 5.078, 9.091], [4.366, 5.969, 1.661], [8.651, 1.922, 11.399], [6.626, 8.194, 12.288], [9.177, 8.224, 11.492], [9.528, 1.699, 1.267], [7.457, 6.597, 10.367]], "Si": [[12.176, 0.711, 2.866], [6.397, 12.0, 4.982], [1.574, 1.615, 2.024], [2.551, 6.57, 4.509], [8.379, 5.757, 7.339], [0.109, 9.746, 4.42], [2.602, 8.894, 1.667], [5.538, 9.829, 4.641], [3.834, 5.575, 0.159], [12.454, 5.938, 7.522], [5.417, 8.115, 8.535], [2.321, 0.155, 11.482], [11.591, 2.046, 9.255], [5.843, 3.582, 4.506], [6.947, 9.65, 9.386], [10.291, 0.16, 6.091], [6.609, 2.851, 6.605], [4.647, 12.433, 8.538], [7.46, 11.166, 1.004], [6.73, 6.261, 8.914], [5.71, 3.501, 8.704], [9.814, 1.18, 12.298], [7.63, 8.096, 11.001], [11.767, 11.588, 1.333], [9.927, 3.624, 8.838], [3.376, 10.64, 7.737], [4.528, 6.75, 3.109], [9.677, 11.341, 0.209], [10.606, 8.948, 7.294], [0.439, 9.742, 2.084], [0.209, 11.84, 11.774], [1.616, 2.169, 12.353], [1.153, 0.655, 6.458], [2.45, 0.604, 9.227], [10.523, 1.614, 4.26], [8.235, 2.355, 9.858], [10.362, 5.949, 8.551], [9.841, 5.161, 2.844], [1.251, 8.409, 10.031], [3.95, 11.58, 0.077], [3.129, 5.045, 6.233], [11.653, 10.672, 8.533], [8.384, 9.807, 7.499], [8.203, 0.323, 8.77], [10.28, 3.818, 4.804], [7.829, 11.979, 3.131], [10.541, 0.137, 8.452], [1.073, 2.238, 8.18], [5.379, 0.853, 6.535], [1.264, 11.506, 8.031], [3.755, 3.253, 12.279], [11.999, 1.5, 11.455], [8.89, 10.124, 4.051], [7.657, 4.959, 2.013], [3.273, 1.193, 5.632], [11.903, 5.037, 12.077], [10.384, 9.21, 12.007], [8.854, 3.55, 6.7], [0.735, 12.046, 4.447], [3.554, 3.303, 4.764], [10.577, 8.782, 3.343], [11.822, 5.463, 5.347], [6.459, 11.881, 9.988], [8.756, 1.483, 2.72], [10.655, 10.488, 5.538], [7.475, 8.96, 5.513], [3.056, 11.982, 4.16], [7.974, 6.772, 5.337], [12.118, 9.892, 10.633], [1.753, 8.541, 5.543], [6.817, 2.795, 2.492], [1.65, 4.476, 7.982], [4.827, 8.996, 2.549], [8.114, 12.001, 6.621], [11.824, 5.848, 1.711], [2.106, 3.616, 3.008], [11.457, 8.157, 1.296], [3.48, 10.101, 5.519], [10.13, 6.824, 4.481], [6.037, 12.468, 12.244], [1.338, 7.769, 7.744], [5.199, 1.769, 1.036], [6.479, 5.739, 3.9], [3.556, 0.255, 2.046], [6.721, 8.962, 1.186], [0.742, 5.422, 3.53]]}}, "run_times": ["melt and quenches on learned NEPs in LAMMPS, and an anneal on PET-MAD-S 1.6, 6 runs (115 to 116 atoms): 4,417 to 4,646 s each on 4 vCPUs (AMD EPYC).", "r²SCAN+rVV10 relaxation in VASP, 6 runs (115 to 116 atoms): 727 to 3,616 s each on 16 vCPUs (AMD EPYC, Intel Xeon).", "r²SCAN response to a field in VASP, with no result: 142 s on 16 vCPUs (AMD EPYC).", "r²SCAN+rVV10 elastic constants in VASP, 6 runs (115 to 116 atoms): 1,644 to 3,489 s each on 16 vCPUs (AMD EPYC, Intel Xeon).", "HSE06 levels in VASP, 4 runs (115 to 116 atoms): 125 to 369 s each on 16 vCPUs (AMD EPYC, Intel Xeon).", "r²SCAN optical spectrum in VASP, 4 runs (115 to 116 atoms): 563 to 1,198 s each on 16 vCPUs (AMD EPYC, Intel Xeon).", "r²SCAN response to a field in VASP, 3 runs (115 to 116 atoms): 1,488 to 2,487 s each on 16 vCPUs (AMD EPYC).", "r²SCAN+rVV10 force constants in VASP, 3 runs (115 to 116 atoms): 938 to 1,251 s each on 16 vCPUs (AMD EPYC, Intel Xeon)."]}